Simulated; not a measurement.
{"series": "Sn on In in InP", "what_changes": "the dopant's concentration, and with it the shape of its ordered array", "about": "These values are gathered from the members' own records, and the series may have further members that aren't given here. A pair of members is compared in the methods that have both. The methods disagree on it if two put it in opposite orders, each by more than any stated margin, and it's otherwise too close to tell if one is within that margin. Signs are counted likewise. A percentage is null where the mean size is within the margin. Agreement between methods doesn't show that they're right.", "quantities": [{"quantity": "free electrons for each dopant, with holes negative", "methods_and_checks": ["Plane-wave PAW calculations in VASP 6.6.1 (our patched build) of ordered supercells with the undoped lattice, on r²SCAN's structures (with rVV10 in a layered host), with no spin–orbit coupling. Our own script unfolds their bands onto the host's."], "members": [{"member": "1.56% of the In sites (3.1×10²⁰ cm⁻³)", "note": "In TASK its carriers are neither clearly free nor clearly bound. In r²SCAN its effect on the Fermi level is uncertain. In TASK a band edge isn't well defined.", "r²SCAN": 1.0, "LAK": 1.0}, {"member": "3.12% of the In sites (6.1×10²⁰ cm⁻³)", "note": "In TASK it has a moment. In TASK and LAK its carriers are neither clearly free nor clearly bound. In r²SCAN its effect on the Fermi level is uncertain. In TASK and LAK a band edge isn't well defined.", "r²SCAN": 1.0}, {"member": "3.7% of the In sites (7.3×10²⁰ cm⁻³)", "note": "In TASK and LAK its carriers are neither clearly free nor clearly bound. In HSE06 and r²SCAN its effect on the Fermi level is uncertain. In TASK and LAK a band edge isn't well defined.", "HSE06": 1.0, "r²SCAN": 1.0}, {"member": "6.25% of the In sites (1.2×10²¹ cm⁻³)", "note": "In TASK and LAK it has a moment. In TASK and LAK its carriers are neither clearly free nor clearly bound. In TASK a band edge isn't well defined.", "HSE06": 1.0, "r²SCAN": 1.0}], "agreement": {"margin": 0.15, "all methods": {"on_each_member's_sign": {"agree": 3, "disagree": 0}, "on_each_pair's_order": {"agree": 0, "disagree": 0, "too_close_to_tell": 1}}, "HSE06 against r²SCAN": {"on_each_member's_sign": {"agree": 2, "disagree": 0}, "on_each_pair's_order": {"agree": 0, "disagree": 0, "too_close_to_tell": 1}, "mean_difference": 0.0, "mean_absolute_difference_as_percent_of_the_mean_size": 0.0, "mean_absolute_difference_in_changes_between_members_as_percent_of_their_mean_size": null}}}, {"quantity": "the change in the gap between the host's band edges, at the undoped lattice, in eV", "methods_and_checks": ["Plane-wave PAW calculations in VASP 6.6.1 (our patched build) of ordered supercells with the undoped lattice, on r²SCAN's structures (with rVV10 in a layered host), with no spin–orbit coupling. Our own script unfolds their bands onto the host's. None of these functionals has the carriers' dynamical screening, which narrows a real doped crystal's gap, and only the hybrid has part of their exchange. The gap's narrowing by carriers missed our check: for Si in β-Ga₂O₃ and Zn in GaAs, HSE06 gave only about 12% of that inferred from measurements, and the meta-GGAs about 5%. For 11 isovalent dopants in tetrahedral hosts and In₂O₃, HSE06's change of gap, with the lattice free, always had the measured sign, and a median error of 0.02 eV, or 18% (15 to 34% in the meta-GGAs). It missed our check on the differences between one host's dopants. The array's shape matters. For 147 dopants in two shapes of cell, scaled to one concentration, r²SCAN's change of gap differed by a median of 0.012 eV (28% of it), and for one in ten by over 0.04 eV, or more than its own size. The edges are the host's own, at Γ and at Γ, and each is the mean of any states that the dopant splits, at one k-point of the cell. Its own states, a split-off one or another valley may lie further into the gap."], "members": [{"member": "1.56% of the In sites (3.1×10²⁰ cm⁻³)", "note": "In TASK its carriers are neither clearly free nor clearly bound. In r²SCAN its effect on the Fermi level is uncertain. In TASK a band edge isn't well defined.", "r²SCAN": -0.049, "LAK": -0.058}, {"member": "3.12% of the In sites (6.1×10²⁰ cm⁻³)", "note": "In TASK it has a moment. In TASK and LAK its carriers are neither clearly free nor clearly bound. In r²SCAN its effect on the Fermi level is uncertain. In TASK and LAK a band edge isn't well defined.", "r²SCAN": -0.08}, {"member": "3.7% of the In sites (7.3×10²⁰ cm⁻³)", "note": "In TASK and LAK its carriers are neither clearly free nor clearly bound. In HSE06 and r²SCAN its effect on the Fermi level is uncertain. In TASK and LAK a band edge isn't well defined.", "HSE06": -0.186, "r²SCAN": -0.121}, {"member": "6.25% of the In sites (1.2×10²¹ cm⁻³)", "note": "In TASK and LAK it has a moment. In TASK and LAK its carriers are neither clearly free nor clearly bound. In TASK a band edge isn't well defined.", "HSE06": -0.159, "r²SCAN": -0.116, "LAK": -0.145}], "agreement": {"margin": 0.01, "all methods": {"on_each_member's_sign": {"agree": 3, "disagree": 0}, "on_each_pair's_order": {"agree": 1, "disagree": 0, "too_close_to_tell": 1}}, "LAK against r²SCAN": {"on_each_member's_sign": {"agree": 2, "disagree": 0}, "on_each_pair's_order": {"agree": 1, "disagree": 0}, "mean_difference": -0.019, "mean_absolute_difference_as_percent_of_the_mean_size": 23.0, "mean_absolute_difference_in_changes_between_members_as_percent_of_their_mean_size": 29.9}, "HSE06 against r²SCAN": {"on_each_member's_sign": {"agree": 2, "disagree": 0}, "on_each_pair's_order": {"agree": 0, "disagree": 0, "too_close_to_tell": 1}, "mean_difference": -0.054, "mean_absolute_difference_as_percent_of_the_mean_size": 45.6, "mean_absolute_difference_in_changes_between_members_as_percent_of_their_mean_size": null}}}, {"quantity": "the Fermi level's depth into the conduction band, in eV", "methods_and_checks": ["Plane-wave PAW calculations in VASP 6.6.1 (our patched build) of ordered supercells with the undoped lattice, on r²SCAN's structures (with rVV10 in a layered host), with no spin–orbit coupling. Our own script unfolds their bands onto the host's. The rise of the absorption edge, or of the Fermi level over the valence edge, missed our check: for 10 donors in oxides and GaN, HSE06's was always above the measured one, by a median of 0.24 eV, or 82%, and the meta-GGAs' by 0.23 to 0.29 eV. It had the right order in 39 of the 41 pairs of one lab's samples that differ by over 0.05 eV. Between two shapes of cell, for 120 donors and acceptors in r²SCAN, the dopant's effect on the Fermi level differed by a median of 0.006 eV (2% of its depth), and for one in ten by over 0.04 eV (9%). Its effect on the mass differed by under 4% of the mass for nine in ten."], "members": [{"member": "1.56% of the In sites (3.1×10²⁰ cm⁻³)", "note": "In TASK its carriers are neither clearly free nor clearly bound. In r²SCAN its effect on the Fermi level is uncertain. In TASK a band edge isn't well defined."}, {"member": "3.12% of the In sites (6.1×10²⁰ cm⁻³)", "note": "In TASK it has a moment. In TASK and LAK its carriers are neither clearly free nor clearly bound. In r²SCAN its effect on the Fermi level is uncertain. In TASK and LAK a band edge isn't well defined."}, {"member": "3.7% of the In sites (7.3×10²⁰ cm⁻³)", "note": "In TASK and LAK its carriers are neither clearly free nor clearly bound. In HSE06 and r²SCAN its effect on the Fermi level is uncertain. In TASK and LAK a band edge isn't well defined.", "HSE06": 1.125}]}, {"quantity": "the electrons' optical mass, in free electron masses", "methods_and_checks": ["Plane-wave PAW calculations in VASP 6.6.1 (our patched build) of ordered supercells with the undoped lattice, on r²SCAN's structures (with rVV10 in a layered host), with no spin–orbit coupling. Our own script unfolds their bands onto the host's. The masses missed our check against measured plasma energies: for 10 pairs of host and dopant, HSE06's median error was 32%, and the meta-GGAs' 19 to 34%. In HSE06, Mo in In₂O₃ got no mass, and counts as a miss. P in Ge was within 1%, Sn in In₂O₃ about 10% too light, C in GaAs 45% too heavy, and Nb in SrTiO₃ 65% too light. Two labs' masses for Al in ZnO themselves differ by a factor of 1.8. Between two shapes of cell, for 120 donors and acceptors in r²SCAN, the dopant's effect on the Fermi level differed by a median of 0.006 eV (2% of its depth), and for one in ten by over 0.04 eV (9%). Its effect on the mass differed by under 4% of the mass for nine in ten."], "members": [{"member": "1.56% of the In sites (3.1×10²⁰ cm⁻³)", "note": "In TASK its carriers are neither clearly free nor clearly bound. In r²SCAN its effect on the Fermi level is uncertain. In TASK a band edge isn't well defined.", "r²SCAN": 0.248}, {"member": "3.12% of the In sites (6.1×10²⁰ cm⁻³)", "note": "In TASK it has a moment. In TASK and LAK its carriers are neither clearly free nor clearly bound. In r²SCAN its effect on the Fermi level is uncertain. In TASK and LAK a band edge isn't well defined.", "r²SCAN": 0.281}, {"member": "3.7% of the In sites (7.3×10²⁰ cm⁻³)", "note": "In TASK and LAK its carriers are neither clearly free nor clearly bound. In HSE06 and r²SCAN its effect on the Fermi level is uncertain. In TASK and LAK a band edge isn't well defined.", "HSE06": 0.272, "r²SCAN": 0.277}]}, {"quantity": "the electrons' optical mass over that of the undoped host's rigid bands with as many, less one, in %", "methods_and_checks": ["Plane-wave PAW calculations in VASP 6.6.1 (our patched build) of ordered supercells with the undoped lattice, on r²SCAN's structures (with rVV10 in a layered host), with no spin–orbit coupling. Our own script unfolds their bands onto the host's. Between two shapes of cell, for 120 donors and acceptors in r²SCAN, the dopant's effect on the Fermi level differed by a median of 0.006 eV (2% of its depth), and for one in ten by over 0.04 eV (9%). Its effect on the mass differed by under 4% of the mass for nine in ten."], "members": [{"member": "1.56% of the In sites (3.1×10²⁰ cm⁻³)", "note": "In TASK its carriers are neither clearly free nor clearly bound. In r²SCAN its effect on the Fermi level is uncertain. In TASK a band edge isn't well defined.", "r²SCAN": -3.0}, {"member": "3.12% of the In sites (6.1×10²⁰ cm⁻³)", "note": "In TASK it has a moment. In TASK and LAK its carriers are neither clearly free nor clearly bound. In r²SCAN its effect on the Fermi level is uncertain. In TASK and LAK a band edge isn't well defined.", "r²SCAN": 5.0}, {"member": "3.7% of the In sites (7.3×10²⁰ cm⁻³)", "note": "In TASK and LAK its carriers are neither clearly free nor clearly bound. In HSE06 and r²SCAN its effect on the Fermi level is uncertain. In TASK and LAK a band edge isn't well defined.", "HSE06": 0.0, "r²SCAN": 1.0}]}, {"quantity": "the rise of the vertical absorption edge with electrons, at the undoped lattice, in eV", "methods_and_checks": ["Plane-wave PAW calculations in VASP 6.6.1 (our patched build) of ordered supercells with the undoped lattice, on r²SCAN's structures (with rVV10 in a layered host), with no spin–orbit coupling. Our own script unfolds their bands onto the host's. None of these functionals has the carriers' dynamical screening, which narrows a real doped crystal's gap, and only the hybrid has part of their exchange. The rise of the absorption edge, or of the Fermi level over the valence edge, missed our check: for 10 donors in oxides and GaN, HSE06's was always above the measured one, by a median of 0.24 eV, or 82%, and the meta-GGAs' by 0.23 to 0.29 eV. It had the right order in 39 of the 41 pairs of one lab's samples that differ by over 0.05 eV."], "members": [{"member": "1.56% of the In sites (3.1×10²⁰ cm⁻³)", "note": "In TASK its carriers are neither clearly free nor clearly bound. In r²SCAN its effect on the Fermi level is uncertain. In TASK a band edge isn't well defined."}, {"member": "3.12% of the In sites (6.1×10²⁰ cm⁻³)", "note": "In TASK it has a moment. In TASK and LAK its carriers are neither clearly free nor clearly bound. In r²SCAN its effect on the Fermi level is uncertain. In TASK and LAK a band edge isn't well defined."}, {"member": "3.7% of the In sites (7.3×10²⁰ cm⁻³)", "note": "In TASK and LAK its carriers are neither clearly free nor clearly bound. In HSE06 and r²SCAN its effect on the Fermi level is uncertain. In TASK and LAK a band edge isn't well defined.", "HSE06": 1.022}]}, {"quantity": "the change in the gap once the lattice is free, in eV", "methods_and_checks": ["Plane-wave PAW calculations in VASP 6.6.1 (our patched build) of ordered supercells with the undoped lattice, on r²SCAN's structures (with rVV10 in a layered host), with no spin–orbit coupling. Our own script unfolds their bands onto the host's. None of these functionals has the carriers' dynamical screening, which narrows a real doped crystal's gap, and only the hybrid has part of their exchange. The gap's narrowing by carriers missed our check: for Si in β-Ga₂O₃ and Zn in GaAs, HSE06 gave only about 12% of that inferred from measurements, and the meta-GGAs about 5%. For 11 isovalent dopants in tetrahedral hosts and In₂O₃, HSE06's change of gap, with the lattice free, always had the measured sign, and a median error of 0.02 eV, or 18% (15 to 34% in the meta-GGAs). It missed our check on the differences between one host's dopants. The array's shape matters. For 147 dopants in two shapes of cell, scaled to one concentration, r²SCAN's change of gap differed by a median of 0.012 eV (28% of it), and for one in ten by over 0.04 eV, or more than its own size. The edges are the host's own, at Γ and at Γ, and each is the mean of any states that the dopant splits, at one k-point of the cell. Its own states, a split-off one or another valley may lie further into the gap. To that is added the undoped host's change of gap, in r²SCAN, under the strain that would free the doped cell."], "members": [{"member": "3.12% of the In sites (6.1×10²⁰ cm⁻³)", "note": "In TASK it has a moment. In TASK and LAK its carriers are neither clearly free nor clearly bound. In r²SCAN its effect on the Fermi level is uncertain. In TASK and LAK a band edge isn't well defined.", "r²SCAN": -0.111}, {"member": "3.7% of the In sites (7.3×10²⁰ cm⁻³)", "note": "In TASK and LAK its carriers are neither clearly free nor clearly bound. In HSE06 and r²SCAN its effect on the Fermi level is uncertain. In TASK and LAK a band edge isn't well defined.", "HSE06": -0.22, "r²SCAN": -0.156}, {"member": "6.25% of the In sites (1.2×10²¹ cm⁻³)", "note": "In TASK and LAK it has a moment. In TASK and LAK its carriers are neither clearly free nor clearly bound. In TASK a band edge isn't well defined.", "HSE06": -0.217, "r²SCAN": -0.173, "LAK": -0.203}], "agreement": {"margin": 0.01, "all methods": {"on_each_member's_sign": {"agree": 2, "disagree": 0}, "on_each_pair's_order": {"agree": 0, "disagree": 0, "too_close_to_tell": 1}}, "HSE06 against r²SCAN": {"on_each_member's_sign": {"agree": 2, "disagree": 0}, "on_each_pair's_order": {"agree": 0, "disagree": 0, "too_close_to_tell": 1}, "mean_difference": -0.054, "mean_absolute_difference_as_percent_of_the_mean_size": 32.8, "mean_absolute_difference_in_changes_between_members_as_percent_of_their_mean_size": 117.6}}}, {"quantity": "the lattice's mean linear strain over the dopants' density, in Å³", "methods_and_checks": ["r²SCAN in VASP 6.6.1 (our patched build): the stress of an ordered supercell, relaxed at the undoped lattice, over the host's stiffness. Against measured lattices, for 17 dopants in Si, Ge, diamond, GaAs, GaSb and two oxides, the median error in the strain over the dopants' density was 0.25 Å³, or 9%, with every sign right, which passed our check. In those oxides, Nb's in SrTiO₃ was 1% too large, and Sn's in In₂O₃ 37% too small. It has no layered host. "], "members": [{"member": "3.12% of the In sites (6.1×10²⁰ cm⁻³)", "note": "In TASK it has a moment. In TASK and LAK its carriers are neither clearly free nor clearly bound. In r²SCAN its effect on the Fermi level is uncertain. In TASK and LAK a band edge isn't well defined.", "r²SCAN": 2.86}, {"member": "3.7% of the In sites (7.3×10²⁰ cm⁻³)", "note": "In TASK and LAK its carriers are neither clearly free nor clearly bound. In HSE06 and r²SCAN its effect on the Fermi level is uncertain. In TASK and LAK a band edge isn't well defined.", "r²SCAN": 2.71}, {"member": "6.25% of the In sites (1.2×10²¹ cm⁻³)", "note": "In TASK and LAK it has a moment. In TASK and LAK its carriers are neither clearly free nor clearly bound. In TASK a band edge isn't well defined.", "r²SCAN": 2.7}]}]}